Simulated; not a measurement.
{"formula": "Ti2O3", "space_group": "Pnma", "property": "band gap", "method": {"name": "HSE06, without phonons or spin–orbit coupling", "program": "dft", "known_error": "In our tests on seven magnetic oxides of Ti or V, HSE06's gap was 0.9 to 2.2 eV wider than the measured one."}, "notes": ["Whether the gap is direct is judged in the zone of the magnetic cell, which is twice as large as the crystal's primitive cell and folds its bands.", "HSE06 can hold up moments and open a false gap in a compound that is really a metal, as many with one d electron or a mixed valence are.", "The remaining notes are on the crystal's structure and ground state.", "A real form can lie above another if it is made at high pressure or temperature. DFT can also misrank two forms, as r²SCAN puts rutile above anatase, and hcp Co above bcc.", "r²SCAN+U can choose the wrong magnetic order, or give one to a crystal that really has none.", "A U can give moments to a compound with one d electron that really has none, as it does the metal SrVO₃, and VO₂, whose ions really pair."], "structure": {"cell": {"a": 7.846, "b": 2.881, "c": 8.173}, "sites": [["Ti", "4c", 0.0249, 0.25, 0.1841], ["Ti", "4c", 0.1926, 0.25, 0.5173], ["O", "4c", 0.1213, 0.25, 0.9471], ["O", "4c", 0.29, 0.25, 0.1893], ["O", "4c", 0.4436, 0.25, 0.8749]], "relaxed_in": "r²SCAN+U (U = 1.4 eV on Ti)", "starting_structure": "a calculated one from the Materials Project"}, "values": {"band_gap_eV": 1.44, "gap_type": "direct", "least_direct_gap_eV": 1.44, "sizes_of_the_largest_moments_within_atomic_spheres_μB": {"Ti": 0.49}}, "measured": ["Measured on Ti2O3 (corundum, R-3c): band gap 0.2 eV (optical conductivity).", "Measured on Ti2O3 (corundum): band gap 0.1 eV (approximate, low-temperature semiconducting phase).", "Measured on Ti2O3 (R-3c): band gap 0.1 eV."], "ground_state": {"method": "r²SCAN+U", "program": "dft", "energy_above_hull_meV_per_atom": 63, "band_gap_eV": 0.87, "magnetic_order": "antiferromagnetic"}, "notes_on_the_results": {"notes": ["The remaining notes are on the crystal's structure and ground state.", "The crystal lies 63 meV per atom above another structure of this formula, one from OQMD in space group Immm."]}, "run_times": {"this_property": ["HSE06 single point with band energies (40 atoms, 24 k-points, bands at 1 k-point, spin-polarised): 45 min on 16 vCPUs (AMD EPYC)."]}}